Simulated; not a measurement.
{"formula": "C10H11NO2", "space_group": "P-1", "property": "refractive index and optical absorption", "method": {"name": "r²SCAN+rVV10 by independent particles, moved to HSE06's gap, without excitons, local fields, phonons or spin–orbit coupling", "program": "dft", "known_error": "In our tests on three crystals of molecules or rare-gas atoms the refractive index was 6 to 9% too high, partly because their relaxed cells are denser than the measured ones."}, "notes": ["Local fields, which are strong in a molecule or a molecular ion, would lower the index most along its bonds, and can halve the birefringence, though they hardly changed a carbonate's.", "The onsets rest on HSE06's gap, which is too narrow in such crystals, and leave out excitons, which lower a real edge and so take back much of that error, or reverse it. In our two tests, that gap lay 0.3 and 0.4 eV above the measured edge of absorption.", "Coordinates of k are in the reciprocal axes of the conventional cell.", "The remaining notes are on the crystal's structure and ground state.", "In a crystal of molecules, the gap in r²SCAN+rVV10 was typically 35 to 45% narrower than by G₀W₀ in our tests."], "structure": {"cell": {"a": 5.381, "b": 7.061, "c": 11.262, "alpha": 102.42, "beta": 94.33, "gamma": 99.35}, "sites": [["C", "2i", 0.0133, 0.3134, 0.0738], ["C", "2i", 0.2368, 0.8263, 0.9611], ["C", "2i", 0.2631, 0.5447, 0.2579], ["C", "2i", 0.2671, 0.6003, 0.3849], ["C", "2i", 0.2949, 0.1107, 0.3268], ["C", "2i", 0.3098, 0.2115, 0.5969], ["C", "2i", 0.3168, 0.2617, 0.7234], ["C", "2i", 0.4735, 0.7696, 0.5926], ["C", "2i", 0.4733, 0.6169, 0.2035], ["C", "2i", 0.4794, 0.7204, 0.4579], ["H", "2i", 0.0951, 0.6153, 0.7564], ["H", "2i", 0.1049, 0.5465, 0.4278], ["H", "2i", 0.1231, 0.1667, 0.3502], ["H", "2i", 0.1423, 0.12, 0.5415], ["H", "2i", 0.1571, 0.209, 0.7683], ["H", "2i", 0.2225, 0.963, 0.9321], ["H", "2i", 0.28, 0.8615, 0.0601], ["H", "2i", 0.2704, 0.959, 0.3383], ["H", "2i", 0.3204, 0.1099, 0.2318], ["H", "2i", 0.3909, 0.7644, 0.9191], ["H", "2i", 0.4742, 0.5779, 0.1056], ["O", "2i", 0.1737, 0.3255, 0.0027], ["O", "2i", 0.2799, 0.715, 0.6364], ["N", "2i", 0.0469, 0.4184, 0.1927]], "relaxed_in": "r²SCAN+rVV10", "starting_structure": "a measured one from the Crystallography Open Database"}, "values": {"refractive_index_at_long_wavelengths": 1.8, "electronic_permittivity": 3.23, "refractive_index_at_589_nm": 1.86, "refractive_index_at_589_nm_by_polarisation": {"at 25° from b": 1.56, "at 33° from a": 1.95, "nearly perpendicular to the ab plane": 2.04}, "birefringence_at_long_wavelengths": 0.416, "birefringence_at_589_nm": 0.487, "abbe_number": 15, "onset_of_direct_absorption_at_1_per_μm_eV": 3.46, "onset_above_band_gap_eV": 0.0, "onset_of_direct_absorption_at_10_per_μm_eV": 3.55, "direct_absorption_at_589_nm_per_μm": 0, "efficiency_of_an_ideal_solar_cell_0.5_μm_thick_by_direct_absorption_percent": 1.4}, "ground_state": {"method": "r²SCAN+rVV10", "program": "dft", "energy_above_hull_meV_per_atom": 146, "magnetic_order": "none"}, "notes_on_the_results": {"notes": ["Every transition is moved up by 0.78 eV, which makes the least direct gap 3.46 eV, as in HSE06. That is also its band gap.", "The transition across r²SCAN+rVV10's least direct gap, at the zone-boundary point k = (0.5, −0.5, 0.5), is weak: its Kane energy 2|p|²/m is 0.43 eV, as a mean over polarisations. The first transition at that point whose mean Kane energy is 1 eV or more lies 1.20 eV higher. But absorption is strong just above that gap, so the transition across the least direct gap doesn't describe the edge.", "Some polarisation reaches 1 per μm at 3.46 eV, and at 3.64 eV all of them do, a spread of 0.18 eV. The first polarisation lies at 34° from c and the last at 35° from a, 80° apart.", "Up to 10 eV, the mean ε₂, smoothed by 0.1 eV, has 5 peaks, of which the lowest in energy and the most prominent are 1.7 at 3.8 eV, 5.4 at 5.1 eV, 2.1 at 6.2 eV and 1.9 at 7.1 eV.", "The remaining notes are on the crystal's structure and ground state.", "Its volume ends 6% smaller than in the measured structure from which it began. The calculation leaves out thermal and zero-point expansion."]}, "run_times": {"this_property": ["HSE06 single point with band energies (48 atoms, 30 k-points, bands at 6 k-points): 30 s on 32 vCPUs (Intel Xeon).", "r²SCAN+rVV10 single point with independent-particle optics (48 atoms, 48 k-points, 24-point k-mesh for the optics, 175 bands, k·p interpolation between the k-points): 40 s on 16 vCPUs (Intel Xeon).", "r²SCAN+rVV10 single point with independent-particle optics (48 atoms, 48 k-points, 1 k-point for the optics, 65 empty bands): 22 s on 16 vCPUs (Intel Xeon).", "Together these used 33 vCPU-minutes."]}}